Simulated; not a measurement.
{"material": "amorphous Si₈₉Ge₁₁ oxide", "family": "silicate glasses and oxynitrides", "design": {"base": "Si", "second": "Ge", "second_percent": 11, "third": null, "third_percent": 0, "fourth": null, "fourth_percent": 0, "nitrogen": 0}, "nominal_atomic_percent": {"Ge": 3.67, "O": 66.67, "Si": 29.67}, "method": "One cell of this glass, which learned potentials quenched from the melt and DFT then relaxed. One cell's values scatter about the glass's. Springs kept the hot anions from pairing. So fast a quench leaves more disorder than a real glass has, and the composition may really crystallise or unmix. VASP then calculated the cells in r²SCAN+rVV10 at one k-point, without spin. A cell counts as relaxed if no force is over 0.15 eV/Å. A learned potential proposes how the ions follow a strain or a field, and directions in which it slides are pinned. That can leave one cell's modulus a fifth too high. The moduli are Voigt's averages, an upper bound. Neighbours are counted within 1.32 times the cation's usual distance to its three nearest anions, and their means are over the cations. The mean bond length averages each kind of bond's median. The formation energy is from the elements' crystals and molecules, whose runs had their own cutoff and k-meshes, with no correction. The electrons' responses are plain r²SCAN's. The spectrum is of independent electrons on a finer mesh, with the empty bands raised by HSE06's shift. Tauc's line is fitted where α is 30,000 to 100,000 per cm, and no gap is given where it ends well below the cells' lowest transitions. The index is at 633 nm, from ε∞ in a finite field, with that spectrum's dispersion.", "check_against_measurements": {"summary": "Against measurements on dense films and bulk glasses of oxides and oxynitrides, this method's mean error, and its root-mean-square error in a change, were: density 1% low and 5% (45 cases); Young's modulus 18% low and 21% (29 cases); index 1% high and 3% (34 cases); dielectric constant κ 3% low and 37% (76 cases); Tauc gap 13% low and 23% (31 cases, and 1 with no value). Over amorphous materials of all sorts, they were 1% high and 2% for 50 bond lengths, and 1% high and 13% for 53 coordination numbers. No formation energy or thermal conductivity was compared.", "properties": {"density": {"bar": "met", "least_change_taken_as_resolved": "12%"}, "Young's modulus": {"bar": "missed, with an error in a change of 21% (23% among films), against a bar of 11% and 64% for predicting no change", "least_change_taken_as_resolved": "26%"}, "refractive index": {"bar": "missed, with an error in a change of 4.1% among films, against a bar of 3.5% and 19% for predicting no change", "least_change_taken_as_resolved": "7%"}, "dielectric constant κ": {"bar": "missed, with an error in a change of 37% (45% among films), against a bar of 15% and 90% for predicting no change", "least_change_taken_as_resolved": "57%"}, "Tauc gap": {"bar": "missed, with an error in a change of 23%, against a bar of 9% and 39% for predicting no change", "least_change_taken_as_resolved": "26%"}, "mean bond length": {"bar": "missed, with an error in a change of 2.7% among films, against a bar of 2% and 22% for predicting no change", "least_change_taken_as_resolved": "4%"}, "mean coordination number": {"bar": "missed, with an error in a change of 13% (15% among films), against a bar of 10% and 69% for predicting no change", "least_change_taken_as_resolved": "17%"}}}, "atoms_in_the_cell": {"Ge": 3, "O": 66, "Si": 30}, "density_g_per_cm3": 2.304, "youngs_modulus_gpa": 60.041, "mean_coordination": 4.0, "mean_bond_length_angstrom": 1.634, "formation_energy_ev_per_atom": -2.873, "bulk_modulus_gpa": 32.239, "shear_modulus_gpa": 25.236, "failures": [], "structure_from_the_learned_potential": {"cubic_cell_side_angstrom": 11.532, "positions_angstrom": {"Ge": [[5.054, 2.751, 7.071], [5.475, 11.133, 10.525], [0.391, 0.45, 5.906]], "O": [[1.344, 0.687, 2.125], [8.8, 0.171, 3.085], [8.549, 9.5, 1.729], [0.148, 11.292, 4.314], [10.84, 6.932, 10.675], [8.162, 6.898, 7.068], [6.686, 11.054, 4.443], [4.543, 6.332, 4.808], [6.637, 10.347, 7.051], [10.382, 4.509, 6.084], [6.444, 8.226, 0.96], [7.232, 2.082, 4.112], [7.769, 8.732, 5.226], [1.691, 9.665, 2.6], [4.734, 10.052, 0.119], [2.074, 0.086, 6.143], [4.213, 10.315, 6.576], [10.642, 5.108, 0.98], [10.51, 4.654, 3.5], [1.987, 2.234, 4.121], [5.503, 1.094, 7.075], [3.47, 2.842, 6.314], [6.992, 8.418, 8.904], [2.872, 7.119, 6.667], [0.884, 7.022, 8.51], [9.143, 10.059, 8.562], [9.544, 6.721, 4.837], [9.189, 4.939, 10.371], [5.193, 3.344, 8.727], [9.381, 0.378, 0.559], [10.912, 10.438, 2.02], [4.041, 7.517, 0.205], [8.868, 10.947, 6.029], [1.887, 9.298, 7.382], [7.674, 2.287, 0.131], [2.543, 4.732, 4.552], [2.798, 9.313, 4.811], [6.472, 0.766, 2.021], [8.759, 2.444, 6.186], [11.407, 2.081, 6.228], [0.146, 4.66, 9.665], [5.607, 3.214, 1.41], [8.694, 6.853, 0.816], [9.618, 2.779, 1.789], [4.23, 5.479, 10.039], [5.328, 1.182, 11.222], [1.878, 6.297, 10.833], [8.594, 8.832, 10.814], [8.158, 4.491, 4.644], [4.462, 3.067, 3.877], [10.207, 2.559, 10.776], [3.266, 7.808, 9.197], [7.142, 10.829, 10.106], [11.168, 11.049, 7.179], [6.299, 3.541, 6.149], [3.077, 2.694, 1.73], [10.013, 3.204, 8.315], [2.519, 7.166, 3.316], [6.488, 5.804, 8.772], [10.06, 8.677, 6.528], [5.568, 7.48, 6.935], [4.036, 5.156, 2.417], [4.238, 8.908, 2.441], [4.698, 10.987, 8.987], [4.391, 5.228, 7.331], [0.62, 3.253, 2.053]], "Si": [[4.357, 6.557, 6.397], [3.106, 3.211, 4.792], [3.375, 6.791, 10.479], [5.096, 4.968, 8.784], [10.174, 3.029, 6.724], [1.737, 2.199, 2.495], [9.773, 6.003, 11.487], [4.329, 3.55, 2.316], [2.683, 10.116, 6.212], [7.288, 0.639, 3.422], [10.71, 3.946, 2.083], [6.818, 7.153, 7.927], [2.841, 8.769, 3.291], [5.262, 11.094, 7.473], [7.588, 3.117, 5.284], [8.044, 8.346, 0.717], [7.965, 9.555, 9.532], [9.651, 5.112, 4.765], [9.393, 10.878, 1.821], [10.263, 3.84, 9.768], [8.893, 7.747, 5.89], [0.552, 6.225, 9.903], [0.681, 10.911, 2.821], [9.239, 1.988, 0.412], [7.441, 10.273, 5.641], [2.192, 7.819, 7.96], [4.883, 8.678, 0.956], [3.39, 5.874, 3.741], [9.828, 10.186, 7.105], [6.275, 1.86, 0.816]]}}, "structure_relaxed_by_dft": {"cubic_cell_side_angstrom": 11.512, "positions_angstrom": {"Ge": [[5.048, 2.746, 7.065], [5.456, 11.118, 10.509], [0.4, 0.46, 5.883]], "O": [[1.318, 0.675, 2.11], [8.795, 0.183, 3.091], [8.501, 9.487, 1.746], [0.139, 11.25, 4.305], [10.804, 6.921, 10.648], [8.171, 6.906, 7.069], [6.672, 11.05, 4.438], [4.54, 6.304, 4.797], [6.638, 10.319, 7.045], [10.357, 4.518, 6.084], [6.423, 8.199, 0.951], [7.209, 2.103, 4.079], [7.775, 8.728, 5.208], [1.688, 9.635, 2.587], [4.721, 10.039, 0.132], [2.084, 0.098, 6.113], [4.218, 10.298, 6.55], [10.622, 5.087, 0.968], [10.491, 4.641, 3.496], [1.976, 2.206, 4.115], [5.521, 1.092, 7.05], [3.453, 2.815, 6.321], [6.982, 8.414, 8.906], [2.872, 7.107, 6.647], [0.875, 7.015, 8.484], [9.134, 10.058, 8.558], [9.55, 6.73, 4.826], [9.158, 4.923, 10.346], [5.208, 3.331, 8.723], [9.353, 0.368, 0.56], [10.88, 10.393, 2.014], [4.013, 7.505, 0.215], [8.86, 10.949, 6.021], [1.887, 9.294, 7.37], [7.66, 2.287, 0.11], [2.529, 4.707, 4.556], [2.795, 9.292, 4.802], [6.475, 0.756, 1.999], [8.738, 2.451, 6.151], [11.387, 2.094, 6.193], [0.134, 4.653, 9.629], [5.61, 3.21, 1.418], [8.673, 6.834, 0.825], [9.598, 2.765, 1.789], [4.229, 5.463, 10.037], [5.303, 1.193, 11.198], [1.862, 6.28, 10.807], [8.591, 8.824, 10.814], [8.137, 4.513, 4.633], [4.449, 3.048, 3.88], [10.197, 2.551, 10.758], [3.265, 7.786, 9.175], [7.129, 10.82, 10.109], [11.159, 11.063, 7.177], [6.274, 3.55, 6.128], [3.083, 2.658, 1.727], [9.984, 3.175, 8.296], [2.501, 7.141, 3.319], [6.491, 5.796, 8.764], [10.064, 8.687, 6.521], [5.569, 7.467, 6.925], [4.017, 5.134, 2.414], [4.236, 8.879, 2.453], [4.689, 10.972, 8.965], [4.391, 5.212, 7.326], [0.625, 3.245, 2.047]], "Si": [[4.359, 6.541, 6.386], [3.09, 3.184, 4.797], [3.363, 6.773, 10.463], [5.1, 4.954, 8.782], [10.149, 3.028, 6.703], [1.732, 2.18, 2.486], [9.745, 5.986, 11.465], [4.323, 3.531, 2.316], [2.685, 10.103, 6.194], [7.277, 0.65, 3.412], [10.693, 3.933, 2.08], [6.817, 7.15, 7.923], [2.831, 8.74, 3.288], [5.263, 11.073, 7.454], [7.563, 3.132, 5.258], [8.021, 8.326, 0.727], [7.96, 9.55, 9.532], [9.637, 5.12, 4.757], [9.366, 10.853, 1.826], [10.237, 3.826, 9.742], [8.899, 7.751, 5.884], [0.539, 6.218, 9.873], [0.671, 10.872, 2.807], [9.221, 1.98, 0.407], [7.436, 10.266, 5.63], [2.188, 7.809, 7.938], [4.865, 8.658, 0.961], [3.375, 5.849, 3.74], [9.823, 10.193, 7.103], [6.265, 1.861, 0.804]]}}, "run_times": ["melt and quench on the learned potential PET-MAD-S 1.6 (with VASP's single points, to correct its pressure), 6 runs (99 to 102 atoms): 4,852 to 7,692 s each on 4 vCPUs (AMD EPYC).", "r²SCAN+rVV10 relaxation in VASP, 6 runs (99 to 102 atoms): 429 to 1,337 s each on 16 vCPUs (AMD EPYC, Intel Xeon).", "r²SCAN response to a field in VASP, 4 runs (99 to 102 atoms): 747 to 2,047 s each on 16 vCPUs (AMD EPYC, Intel Xeon).", "r²SCAN+rVV10 force constants in VASP, 4 runs (99 to 102 atoms): 870 to 1,333 s each on 16 vCPUs (AMD EPYC, Intel Xeon).", "r²SCAN+rVV10 elastic constants in VASP, 6 runs (99 to 102 atoms): 1,480 to 2,246 s each on 16 vCPUs (AMD EPYC, Intel Xeon).", "HSE06 levels in VASP, 4 runs (99 to 102 atoms): 151 to 197 s each on 16 vCPUs (AMD EPYC, Intel Xeon).", "r²SCAN optical spectrum in VASP, 4 runs (99 to 102 atoms): 364 to 738 s each on 16 vCPUs (AMD EPYC, Intel Xeon).", "r²SCAN response to a field in VASP (again, by damped steps, as the Born charges had missed their sum rule), 2 runs (99 to 102 atoms): 1,596 to 3,075 s each on 16 vCPUs (AMD EPYC)."]}